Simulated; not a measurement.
{"formula": "Au", "space_group": "Fm-3m", "property": "dilute substitutional solute", "of": {"solute": "Y"}, "method": {"name": "r²SCAN supercell, relaxed in a fixed cell and corrected for its strain", "program": "dft", "known_error": "In pure non-magnetic metals, plain r²SCAN missed 22 measured heats of solution by 0.13 eV on average and up to 0.5, 32 changes of volume by 0.6 Å³ and up to 3.8, with transition metals' the worst, and 18 bindings with a vacancy by 0.07 eV and up to 0.2, and all three heats at saturation were 0.3 to 0.7 eV too high."}, "notes": ["One atom of Y took the place of one of Au in a supercell of 48 atoms that repeats every 10.1 Å, and the atoms were relaxed in the fixed cell.", "No site between the atoms was calculated. Each relaxation kept its starting symmetry, so a lower form with less would have been missed. Zero-point motion and the entropy of vibrations are left out.", "The values leave out spin–orbit coupling."], "structure": {"cell": {"a": 4.124}, "sites": [["Au", "4a", 0, 0, 0]], "relaxed_in": "r²SCAN", "starting_structure": "a measured one from the Crystallography Open Database"}, "values": {"replaces": "Au", "heat_of_solution_from_its_element_eV": -2.63, "heat_of_solution_at_saturation_eV": 0.51, "change_of_volume_Å3_per_solute_atom": 8.5, "strongest_binding_with_a_neighbouring_vacancy_eV": 0.02}, "ground_state": {"method": "r²SCAN", "program": "dft", "energy_above_hull_meV_per_atom": 0, "magnetic_order": "none"}, "notes_on_the_results": {"notes": ["Its heat of solution is −2.63 eV, counted from hcp Y (space group P6_3/mmc, ferromagnetic in r²SCAN, unlike the real metal; the moments lower it by about 40 meV per atom), so dissolving it gives off heat. At saturation the heat is 0.51 eV, with a chemical potential, counted from the element at 0 K, of −3.14 eV for Y, in equilibrium with solid YAu₆ (structure by analogy). That heat depends on how stable solid YAu₆ really is, for which only a predicted structure was used. The higher that is, the less dissolves.", "Relaxing moves the nearest atoms: 12 Au by 0.04 Å outwards on average. By the cell's stress and the host's bulk modulus, each atom of Y would swell the crystal by 8.5 Å³, or 48% of a mean atom's volume. For the fixed cell's strain, 0.03 eV has been taken off its energy there. No moment was put on the solute.", "Its binding energy with a vacancy of Au at 2.92 Å is 0.02 eV, which is too little to tell from none. There the Y moves 0.22 Å towards the empty site. That is counted from the solute and the vacancy in cells of their own, with every cell corrected for its strain."]}, "run_times": {"this_property": ["Choice of a supercell: 2 s on 16 vCPUs (AMD EPYC).", "r²SCAN single point, 3 runs (1 atom, 8,640 k-points): 40 to 45 s each on 4 vCPUs (AMD EPYC), summing to 2.2 min.", "r²SCAN single point, 3 runs (180 k-points): from 3.0 min (48 atoms) to 5.4 min (47 atoms) on 16 vCPUs (AMD EPYC), summing to 12 min.", "r²SCAN relaxation in a fixed cell, 6 runs (3×3×3 k-mesh): from 43 s (48 atoms, 3 steps) to 96 s (47 atoms, 4 steps) on 16 vCPUs (AMD EPYC), summing to 7.0 min.", "Together these used 5.1 vCPU-hours.", "Its runs, timed or not, include those on the perfect crystal, but not any shared ones behind its elements' energies and its competing phases."]}}